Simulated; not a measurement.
{"formula": "Sc4Rh7Ge6", "space_group": "Im-3m", "property": "vacancy", "of": {"defect": "Sc vacancy", "charge": 0}, "method": {"name": "r²SCAN supercell, relaxed in a fixed cell", "program": "dft", "known_error": "In 25 pure metals the vacancy's energy was 0.3 eV from the measured one on average and up to 1.1 eV off; no alloy or metallic compound was checked, and of magnetic compounds only two oxides, whose O vacancies were 0.3 and 0.9 eV too high."}, "notes": ["It is in a supercell of 68 atoms that repeats every 11.5 Å.", "In the compound the chemical potential of Sc is at most its element's, and wherever it is lower, the vacancy costs less by as much."], "values": {"formation_energy_with_its_atom_put_in_its_element_eV": 4.0, "the_same_with_no_atom_moved_eV": 4.19, "element_as": "hcp Sc (space group P6_3/mmc, ferromagnetic in r²SCAN, unlike the real metal; the moments lower that metal by about 40 meV per Sc atom)", "change_of_net_moment_muB": 0.0}, "structure": {"cell": {"a": 8.122}, "sites": [["Sc", "8c", 0.25, 0.25, 0.25], ["Rh", "2a", 0, 0, 0], ["Rh", "12d", 0.25, 0, 0.5], ["Ge", "12e", 0.3152, 0, 0]], "relaxed_in": "r²SCAN", "starting_structure": "a calculated one from the Materials Project"}, "ground_state": {"method": "r²SCAN", "program": "dft", "energy_above_hull_meV_per_atom": 0, "magnetic_order": "none"}, "notes_on_the_results": {"notes": ["Relaxing moves the nearest atoms: 6 Rh by 0.01 Å outwards; 6 Ge by 0.10 Å inwards.", "A learned potential (PET-OMat) gave DFT its first guess, and found no other low minimum by pushing the atoms around this vacancy."]}, "run_times": {"this_property": ["The learned potential PET-OMat, relaxations of a supercell with a vacancy (67 atoms, 1 defect position): 30 s on 16 vCPUs (AMD EPYC).", "r²SCAN relaxation in a fixed cell, 2 runs (16 k-points, 4 steps): 30 s (67 atoms) and 30 s (68 atoms) on 16 vCPUs (AMD EPYC).", "r²SCAN single point, 4 runs (67 atoms): from 19 s (16 k-points) to 97 s (5×5×5 k-mesh) on 16 vCPUs (AMD EPYC), summing to 3.2 min.", "r²SCAN single point, 2 runs (17 atoms): 10 s (4×4×4 k-mesh) and 26 s (500 k-points) on 4 vCPUs (AMD EPYC).", "Together these used 77 vCPU-minutes.", "Its runs, timed or not, include those on the perfect crystal, but not any shared ones behind its element's energy."]}}